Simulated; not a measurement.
{"formula": "Sr2NiPt4Si3", "space_group": "P-4m2", "property": "orbital make-up of the electronic states", "method": {"name": "r²SCAN, with Löwdin's projections of the states", "program": "our DFT code", "known_error": "In our tests on 61 crystals, our DFT code and VASP agreed within 0.05 eV on a centre and 1 point on a share nine times in ten, but another choice of orbitals often changes a share by 10 to 60% of itself, and typically moves a centre by 0.1 eV, or by 0.3 for an early metal's d and 0.7 for a metal's p."}, "notes": ["Our DFT code projects the states on free atoms' orbitals, made orthogonal by Löwdin's method, and our own script averages over energy, so counts and shares are approximate.", "A shell's centre is the mean energy of the middle 80% of its filled states, over all its element's atoms, and its marks are the means around their 10% and 90% points. Its count includes its share of the bonds, so a formally empty shell has one too.", "Energies are from the Fermi level, and states are counted down to −12 eV, or −17 for Si 3p. A shell may have gaps between its marks, so its centre is a mean and needn't be a level. Weight in a distant band can pull a mark far out, and the centre too.", "Densities of states are of both spins, and are converged to about 5%, except beside narrow peaks and in dips. Those at the Fermi level are averaged over about 0.1 eV, so beside a steep edge they take in its tail.", "The rest of the states lies in shells that aren't named, such as most elements' outer s, or in no orbital, as between the atoms. Most metals' empty p shells aren't projected on, so their neighbours' counts and shares take in part of that weight.", "The empty d shell of Sr is projected on for the shares, and not for the counts.", "The d shell of Sr is wide enough to take in part of the neighbours' states, so its weight at the Fermi level can be too high.", "These states are calculated without spin–orbit coupling, which would split Pt 5d.", "The remaining notes are on the crystal's structure and ground state.", "r²SCAN can give a metal moments that are too large, or that the real one lacks, and can choose the wrong order."], "caution": "The crystal's structure or ground state is in some doubt; see the notes after the results.", "structure": {"cell": {"a": 4.293, "c": 9.868}, "sites": [["Sr", "2g", 0, 0.5, 0.2428], ["Ni", "1a", 0, 0, 0], ["Pt", "1c", 0.5, 0.5, 0.5], ["Pt", "1d", 0, 0, 0.5], ["Pt", "2g", 0, 0.5, 0.8712], ["Si", "1b", 0.5, 0.5, 0], ["Si", "2g", 0, 0.5, 0.6261]], "relaxed_in": "r²SCAN", "starting_structure": "a calculated one from the Alexandria database"}, "values": {"filled_shells": {"Ni 3d": {"electrons_per_atom": 8.9, "centre_eV": -1.61, "lower_mark_eV": -3.9, "upper_mark_eV": -0.5}, "Pt 5d": {"electrons_per_atom": 9.1, "centre_eV": -4.02, "lower_mark_eV": -5.8, "upper_mark_eV": -1.9}, "Si 3p": {"electrons_per_atom": 3.0, "centre_eV": -3.9, "lower_mark_eV": -6.3, "upper_mark_eV": -0.6}}, "states_at_the_fermi_level_per_eV_per_atom": 0.51, "mean_states_per_eV_per_atom_in_ranges_from_the_fermi_level": {"−1.5 to 0 eV": 0.77, "−0.3 to 0 eV": 0.57, "0 to 0.3 eV": 0.6, "0 to 1.5 eV": 0.43}, "shares_at_the_fermi_level_percent": {"Si 3p": 29, "Pt 5d": 27, "Ni 3d": 17, "Sr 4d": 14, "the rest": 13}, "states_at_the_fermi_level_per_eV_per_atom_of_its_element": {"Sr 4d": 0.36, "Ni 3d": 0.89, "Pt 5d": 0.34, "Si 3p": 0.49}}, "ground_state": {"method": "r²SCAN", "program": "our DFT code", "energy_above_hull_meV_per_atom": 103, "magnetic_order": "antiferromagnetic"}, "notes_on_the_results": {"notes": ["Within 1.5 eV of the Fermi level the density of states, per eV and atom and averaged over about 0.1 eV, is highest (0.98) at −0.95 eV. It stays above half of that from −2.18 to +0.47 eV, which reaches beyond those 1.5 eV. Within 1.5 eV of the Fermi level it is lowest (0.33) at the upper end of that range.", "The remaining notes are on the crystal's structure and ground state.", "In its magnetic order, a distortion shifts atoms by up to 0.03 Å, which is averaged out in the structure that is given."]}, "run_times": {"this_property": ["Our DFT code, r²SCAN single point with density of states, 2 runs (20 atoms, 200 k-points, 1,215-point k-mesh for the density of states, spin-polarised): 2.5 to 3.1 min each on 16 vCPUs (AMD EPYC).", "Of these, the runs added for the analysis of the shells (methods run: r²SCAN) used 41 vCPU-minutes.", "Of these, the runs added for the analysis of the Fermi level (methods run: r²SCAN) used 50 vCPU-minutes.", "A calculation may also rest on runs that weren't added for it."]}}